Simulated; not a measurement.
{"formula": "In5GaSn2", "space_group": "Pbam", "property": "relaxed structure and formation energy", "method": {"name": "r²SCAN", "program": "dft", "known_error": "On alloys and other crystals with few anions or none in our tests, it missed measured formation enthalpies by 0.05 eV per atom and volumes by 1.5% on average. Its competing phases and elements may have used any of our builds. Put on one zero, their energies agreed within 0.13 meV per atom in nine of ten, but about one magnetic run in fifty ended in another state."}, "notes": ["A learned potential took the relaxation's first steps, and DFT finished it. No distortion of lower symmetry was looked for, except any that an order of spins or orbitals brings, so the crystal may be unstable against one.", "The hull is built from a list of measured and predicted phases of these elements, in the same method. Most of those were relaxed by a learned potential and then loosely by DFT, which in a few left the potential's cell as it was.", "The states at the Fermi level are averaged over about 0.1 eV.", "A label such as In1 counts that element's sites, in the structure's order.", "The formation energy is relative to tetragonal In, α-Ga and grey Sn.", "Our list of phases has no other structure of this formula, so none was compared.", "r²SCAN puts grey tin, the reference for Sn, about 0.1 eV per atom too far below white tin, the metal (against the real difference in Mehl et al., arXiv:2010.07168). So a metal's formation energy can be about 0.1 eV too high for each Sn atom, as our fit to measured intermetallics also finds, with a wide scatter. That changes its energy above the hull only where elemental Sn is a competing phase."], "values": {"formation_energy_eV_per_atom": 0.082, "energy_above_hull_meV_per_atom": 94, "cohesive_energy_eV_per_atom": 2.59, "band_gap_eV": 0.0, "states_at_fermi_level_per_eV_per_atom": 0.47, "unenhanced_sommerfeld_coefficient_mJ_per_K2_per_mol_of_atoms": 1.1, "density_g_per_cm3": 7.15, "volume_Å3_per_atom": 25.59, "magnetic_order": "none", "formation_energy_with_spin_orbit_eV_per_atom": 0.083, "band_gap_with_spin_orbit_eV": 0.0, "states_at_fermi_level_with_spin_orbit_per_eV_per_atom": 0.46, "dimensions_of_bonding": 3, "is_polar": false, "nearest_neighbours_Å": {"Ga–Sn": 3.04, "In–Ga": 3.05, "In–In": 3.29, "In–Sn": 3.32}, "neighbours": {"In1": "4 Sn at 3.32 Å and 8 In (2 at 3.34, 2 at 3.36 and 4 at 3.38 Å) [cuboctahedron]", "In2": "7 In at 3.29 to 3.36 Å and 4 Sn (2 at 3.33 and 2 at 3.35 Å)", "In3": "2 Ga at 3.05 Å, 8 In at 3.29 to 3.38 Å and 1 Sn at 3.40 Å", "Ga": "4 Sn at 3.04 Å and 4 In at 3.05 Å", "Sn": "2 Ga at 3.04 Å, 7 In at 3.32 to 3.40 Å and 2 Sn at 3.36 Å"}, "shortest_distances_of_other_pairs_Å": {"Ga–Ga": 3.36}, "lowest_mixture_of_other_formulas": [{"formula": "In", "space_group": "Cmce", "share_of_atoms": 0.625, "formation_energy_eV_per_atom": -0.019, "lies_below_the_elements_reference": true, "structure_is_by_analogy": true}, {"formula": "Sn", "share_of_atoms": 0.25}, {"formula": "Ga", "share_of_atoms": 0.125}], "energy_above_that_mixture_meV_per_atom": 94}, "structure": {"cell": {"a": 8.479, "b": 14.364, "c": 3.361}, "sites": [["In", "2a", 0, 0, 0], ["In", "4g", -0.0047, 0.2324, 0], ["In", "4h", 0.2205, 0.3798, 0.5], ["Ga", "2c", 0, 0.5, 0], ["Sn", "4h", 0.2255, 0.6162, 0.5]], "relaxed_in": "r²SCAN", "before_relaxation": {"source": "a calculated one from the Alexandria database", "space_group": "Pbam", "cell": {"a": 8.627, "b": 14.075, "c": 3.462}, "sites": [["In", "2a", 0, 0, 0], ["In", "4g", 0, 0.2393, 0], ["In", "4h", 0.2305, 0.3795, 0.5], ["Ga", "2c", 0, 0.5, 0], ["Sn", "4h", 0.2308, 0.6209, 0.5]]}}, "notes_on_the_results": {"notes": ["The values with spin–orbit coupling rest on a further run, with no atom moved. All the others leave it out. The coupling's change in the states at the Fermi level is only rough, above all near a band's edge, since its tetrahedra aren't corrected for the bands' curvature.", "No lower state came from starting with parallel or opposed spins."]}, "run_times": {"relaxation_and_ground_state": ["The learned potential PET-MAD, first guess at the structure, which DFT may not use (16 atoms): 27 s on 4 vCPUs (AMD EPYC).", "r²SCAN single point, 3 runs (16 atoms): from 13 s (96 k-points, light settings) to 35 s (84 k-points, light settings) on 4 vCPUs, summing to 69 s.", "r²SCAN single point, 7 runs (spin-polarised, light settings): from 9 s (16 atoms, 84 k-points) to 20 s (32 atoms, 48 k-points) on 16 vCPUs (AMD EPYC), summing to 83 s.", "r²SCAN relaxation, 2 runs (16 atoms): 25 s (96 k-points, 7 steps) and 47 s (216 k-points, 11 steps) on 16 vCPUs.", "r²SCAN single point with band energies (16 atoms, 108 k-points, bands at 130 k-points): 22 s on 16 vCPUs (AMD EPYC).", "r²SCAN single point with density of states (16 atoms, 54 k-points, 432-point k-mesh for the density of states): 16 s on 16 vCPUs (Intel Xeon).", "r²SCAN+SOC single point with density of states (16 atoms, 54 k-points, 432-point k-mesh for the density of states): 55 s on 16 vCPUs (AMD EPYC).", "Together these used 73 vCPU-minutes."]}}